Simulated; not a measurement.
{"material": "amorphous SiO₂/largely crystalline HfO₂ with an oxide layer of 75% Ta and 25% Y", "family": "dipole layers between amorphous silica and largely crystalline hafnia", "design": {"dopant": "Ta", "codopant": "Y", "share": 25}, "added_cations_1e14_per_cm2": {"Ta": 5.44, "Y": 1.81}, "method": "Learned potentials made this structure. NEP89 quenched the two films, and PET-MAD relaxed them, and then, with every mass set to 25 u, melted the middle of the stack at 5000 K, held it at 3200 K for 4.5 ps, cooled it to 1400 K in 9 ps and then to 100 K, and relaxed it. r²SCAN at 500 eV (PAW, Γ point, dipole correction) then relaxed it for up to 12 steps, towards 0.12 eV/Å. Atoms tagged 0 stayed where the potentials put them, and those tagged 2 moved as one body. The undoped stacks' and crystalline oxides' values were calculated beforehand in the DFT code, with the same PAW files. A threshold shift is the vacuum step of a blank, which is the same stack with a layer of HfO₂, less this stack's.", "check_against_measurements": "This method missed its check: for six elements, differences between mean shifts were 0.32 V off, where 0.25 was allowed and predicting no change gives 0.44. That supports a large change's direction, and not its size. The other quantities are unchecked. Measured with Y alone, in other stacks: −0.14 V for 0.1 nm of its oxide, and −0.22 V for 0.7 nm (Zheng et al., IEEE Transactions on Electron Devices, 2022).", "limits": "There is no silicon channel, gate metal or fixed charge, and the layer was put at the interface by hand. The potentials have no explicit long-range electrostatics. PET-MAD's energies favour large dipoles more than r²SCAN's do, so it probably exaggerates differences between layers. The slab's free faces can set its gap. The melt's height is fixed by an assumed volume for each oxide, which the added thickness mostly repeats.", "note": "This is one small glass. Its step scatters from glass to glass by 0.6 to 1.2 V, depending on the layer, so only the mean of many is a prediction. A state's shares are as the DFT code divides it among the atoms, and another division would give other shares.", "zero_of_the_shifts": "The blank only adds HfO₂ to HfO₂, which should shift nothing, yet its vacuum step lies 0.26 ± 0.05 V from that of the stack with no layer, for an unknown cause. So the zero of these shifts is unsure by about that much, and those from the blank were mostly more negative than the measured ones. This layer's mean shift is negative from the blank and positive from the stack with no layer, so the calculation doesn't show which way it moves a threshold.", "threshold_shift_of_all_cells_V": {"mean": -0.207, "standard_error": 0.069, "cells": 126, "mean_from_the_stack_with_no_layer": 0.056}, "r2SCAN": {"vacuum_step_hafnia_less_silica_eV": -0.515, "slab_gap_eV": 3.564, "highest_filled_state_shares": {"Si": 0.0, "O": 0.95, "Hf": 0.05, "Ta": 0.0, "Y": 0.0}, "lowest_empty_state_shares": {"Si": 0.01, "O": 0.36, "Hf": 0.07, "Ta": 0.55, "Y": 0.0}, "threshold_shift_V": -0.726, "largest_force_left_eV_per_angstrom": 0.086, "dopants": {"Ta": {"effective_coordination_number": 4.59, "oxygen_bond_angstrom": 1.912, "share_of_its_oxygens_on_Si": 0.36, "share_of_its_oxygens_on_Hf": 0.32}, "Y": {"effective_coordination_number": 4.95, "oxygen_bond_angstrom": 2.232, "share_of_its_oxygens_on_Si": 0.0, "share_of_its_oxygens_on_Hf": 0.56}}, "Si_O_Si_bridges": 43, "oxygens_on_one_Si": 10, "O_O_bonds": 0}, "structure_from_the_learned_potentials": {"cell_angstrom": [10.5, 10.5, 30.0], "elements": "Si Si O O O O Si Si O Si Si Si O O Si O O O O O Si Si Si O Si Si O O Si Si O Si O O O O O Si Si O O O O O O O O O O O Si O Si O O O Si O O O Si O O O O O O O O Si Si O O O O O Hf Hf Hf O O O Hf O O O O O Hf O Hf O Hf O O O O Hf O O Hf O Hf Hf Hf O O Hf Hf O Hf O O O O O Hf O O O O O Hf Hf Hf O Hf O Hf O O O O O O Hf O O O O O Hf O Hf Ta Ta O O O O O O Ta Y O O Y O Ta Ta O O O O O O O O O Ta", "tags": "11101110100010000010101010011111000100001110011001001010010111100110010111211111121212222121212112221222111211222212111221212112221111222222112111111111111111111111111111", "positions_angstrom": [[9.475, 0.956, 13.694], [8.131, 1.026, 9.315], [1.909, 5.716, 9.696], [2.651, 1.291, 7.362], [9.311, 2.428, 17.658], [6.698, 2.08, 17.526], [4.774, 5.822, 11.805], [8.625, 1.405, 6.253], [6.264, 6.42, 11.784], [2.862, 2.906, 7.293], [1.826, 6.92, 8.646], [10.411, 3.842, 6.203], [4.738, 4.688, 12.964], [6.499, 3.457, 7.526], [7.624, 4.631, 7.57], [4.256, 3.054, 6.372], [7.015, 5.874, 6.746], [8.949, 10.359, 5.83], [5.676, 8.791, 12.626], [7.37, 8.236, 5.705], [0.183, 0.74, 11.037], [3.783, 0.12, 7.4], [3.034, 4.602, 9.982], [3.461, 9.398, 6.369], [6.821, 7.912, 11.873], [7.291, 8.768, 8.911], [8.755, 1.414, 7.896], [8.895, 5.141, 13.535], [9.563, 3.905, 12.73], [7.854, 3.902, 10.414], [0.661, 2.261, 11.22], [6.016, 3.697, 13.016], [2.096, 7.242, 5.5], [6.136, 8.044, 8.021], [7.091, 1.838, 5.767], [5.431, 2.185, 13.084], [9.135, 4.276, 7.116], [0.604, 6.722, 5.987], [6.324, 7.329, 6.557], [3.176, 3.6, 8.751], [10.298, 1.256, 15.038], [10.412, 0.209, 12.566], [7.562, 2.389, 9.923], [7.843, 4.937, 9.134], [9.776, 2.42, 5.621], [7.398, 8.201, 10.398], [1.659, 8.304, 9.439], [1.421, 3.504, 6.786], [3.222, 7.095, 7.822], [9.273, 4.155, 11.152], [3.409, 7.758, 6.344], [8.639, 8.682, 7.952], [7.914, 5.109, 14.825], [4.869, 7.239, 5.836], [3.108, 9.495, 11.359], [10.0, 7.893, 5.722], [8.78, 8.806, 6.303], [1.343, 0.192, 10.064], [7.026, 10.352, 9.159], [9.144, 6.076, 20.846], [1.659, 3.016, 12.243], [6.804, 3.983, 14.403], [4.461, 5.29, 10.305], [5.224, 0.85, 7.176], [3.758, 9.966, 8.861], [2.665, 3.851, 11.34], [6.792, 3.952, 11.641], [0.204, 5.249, 5.366], [0.657, 6.54, 7.604], [2.505, 9.61, 9.867], [5.748, 2.313, 6.654], [9.292, 0.493, 10.289], [4.06, 1.508, 18.414], [6.324, 2.437, 20.692], [7.991, 2.514, 24.628], [3.859, 9.642, 20.268], [7.626, 6.029, 19.444], [4.912, 3.017, 17.169], [4.926, 4.352, 20.436], [3.727, 3.988, 18.544], [3.831, 6.127, 20.149], [2.742, 6.019, 24.622], [10.381, 7.764, 20.453], [10.433, 2.517, 24.571], [6.346, 7.126, 18.189], [7.993, 6.013, 24.623], [2.735, 9.518, 24.626], [10.387, 7.77, 22.614], [9.138, 7.766, 24.201], [8.354, 0.818, 19.424], [6.551, 9.514, 23.101], [1.107, 2.537, 20.95], [9.139, 0.763, 24.203], [1.163, 6.095, 21.049], [7.664, 4.261, 22.811], [1.638, 7.64, 19.102], [0.792, 0.957, 18.939], [3.885, 0.765, 24.201], [5.137, 0.764, 22.616], [7.666, 0.762, 22.815], [2.303, 2.438, 19.175], [5.138, 7.763, 22.614], [3.885, 7.767, 24.198], [3.888, 4.266, 24.203], [10.087, 0.963, 20.558], [6.503, 8.874, 15.849], [6.099, 10.135, 18.382], [1.302, 6.019, 23.095], [7.705, 9.459, 19.562], [6.424, 9.736, 20.973], [6.551, 6.013, 23.1], [7.665, 7.765, 22.813], [5.137, 4.264, 22.618], [10.389, 0.765, 22.615], [6.405, 5.81, 20.976], [10.434, 6.018, 24.568], [10.366, 4.441, 20.571], [1.128, 4.228, 18.945], [3.733, 2.513, 20.692], [2.415, 7.769, 22.807], [2.416, 0.768, 22.81], [1.322, 9.208, 21.064], [6.55, 2.511, 23.101], [7.821, 2.802, 19.104], [1.299, 9.518, 23.096], [5.47, 1.123, 15.643], [4.929, 0.801, 20.328], [10.429, 9.518, 24.57], [1.302, 2.517, 23.098], [2.74, 2.518, 24.627], [9.622, 8.082, 15.288], [1.22, 2.555, 16.95], [8.745, 7.764, 19.045], [3.872, 10.284, 14.09], [5.176, 9.514, 24.568], [9.138, 4.262, 24.198], [5.182, 2.514, 24.575], [5.184, 6.018, 24.574], [7.987, 9.514, 24.634], [2.416, 4.267, 22.811], [6.376, 4.327, 18.923], [10.383, 4.181, 17.185], [10.388, 4.263, 22.613], [2.967, 7.983, 20.645], [0.037, 0.994, 16.929], [8.055, 8.572, 14.608], [1.002, 5.834, 16.715], [9.028, 4.623, 18.823], [0.93, 9.884, 16.77], [8.578, 0.025, 16.851], [8.123, 7.943, 12.851], [3.728, 6.94, 12.24], [6.724, 0.226, 16.747], [1.272, 7.949, 15.917], [8.778, 4.723, 16.098], [7.14, 6.581, 15.073], [2.652, 5.888, 18.199], [9.343, 9.525, 20.78], [5.604, 6.866, 16.536], [3.666, 8.727, 12.945], [2.303, 8.195, 14.066], [9.125, 2.793, 20.694], [8.25, 10.425, 14.091], [0.646, 3.955, 13.096], [3.799, 7.315, 16.688], [2.528, 2.052, 13.197], [8.963, 2.413, 13.133], [3.689, 2.88, 15.606], [5.347, 5.054, 16.555], [4.076, 1.624, 14.256]]}, "structure_after_r2SCAN": {"cell_angstrom": [10.5, 10.5, 30.0], "elements": "Si Si O O O O Si Si O Si Si Si O O Si O O O O O Si Si Si O Si Si O O Si Si O Si O O O O O Si Si O O O O O O O O O O O Si O Si O O O Si O O O Si O O O O O O O O Si Si O O O O O Hf Hf Hf O O O Hf O O O O O Hf O Hf O Hf O O O O Hf O O Hf O Hf Hf Hf O O Hf Hf O Hf O O O O O Hf O O O O O Hf Hf Hf O Hf O Hf O O O O O O Hf O O O O O Hf O Hf Ta Ta O O O O O O Ta Y O O Y O Ta Ta O O O O O O O O O Ta", "tags": "11101110100010000010101010011111000100001110011001001010010111100110010111211111121212222121212112221222111211222212111221212112221111222222112111111111111111111111111111", "positions_angstrom": [[9.68, 0.943, 13.698], [8.12, 1.049, 9.324], [1.972, 5.71, 9.692], [2.651, 1.291, 7.362], [9.743, 2.525, 17.652], [7.156, 2.147, 17.526], [4.908, 5.873, 11.76], [8.625, 1.405, 6.253], [6.411, 6.45, 11.778], [2.862, 2.906, 7.293], [1.826, 6.92, 8.646], [10.411, 3.842, 6.203], [4.898, 4.785, 12.972], [6.499, 3.457, 7.526], [7.624, 4.631, 7.57], [4.256, 3.054, 6.372], [7.015, 5.874, 6.746], [8.949, 10.359, 5.83], [5.814, 8.842, 12.577], [7.37, 8.236, 5.705], [0.256, 0.748, 11.019], [3.783, 0.12, 7.4], [3.124, 4.621, 9.98], [3.461, 9.398, 6.369], [6.971, 7.94, 11.876], [7.291, 8.768, 8.911], [8.755, 1.414, 7.896], [9.048, 5.13, 13.389], [9.73, 3.861, 12.643], [7.92, 3.881, 10.393], [0.92, 2.184, 11.299], [6.172, 3.788, 13.054], [2.096, 7.242, 5.5], [6.136, 8.044, 8.021], [7.091, 1.838, 5.767], [5.608, 2.271, 13.125], [9.135, 4.276, 7.116], [0.604, 6.722, 5.987], [6.324, 7.329, 6.557], [3.176, 3.6, 8.751], [10.596, 1.233, 14.972], [10.508, 0.144, 12.522], [7.482, 2.408, 9.88], [7.843, 4.937, 9.134], [9.776, 2.42, 5.621], [7.507, 8.212, 10.381], [1.688, 8.281, 9.473], [1.421, 3.504, 6.786], [3.222, 7.095, 7.822], [9.403, 4.004, 11.048], [3.409, 7.758, 6.344], [8.639, 8.682, 7.952], [8.21, 5.112, 14.774], [4.869, 7.239, 5.836], [3.08, 9.592, 11.383], [10.0, 7.893, 5.722], [8.78, 8.806, 6.303], [1.291, 0.162, 9.934], [7.026, 10.352, 9.159], [9.67, 6.179, 20.844], [1.877, 3.018, 12.304], [7.003, 4.059, 14.425], [4.571, 5.299, 10.272], [5.224, 0.85, 7.176], [3.758, 9.966, 8.861], [2.834, 3.863, 11.352], [6.952, 4.003, 11.677], [0.204, 5.249, 5.366], [0.657, 6.54, 7.604], [2.503, 9.618, 9.871], [5.748, 2.313, 6.654], [9.309, 0.66, 10.331], [4.556, 1.598, 18.487], [6.845, 2.539, 20.722], [8.54, 2.625, 24.65], [4.393, 9.742, 20.335], [8.129, 6.133, 19.456], [5.374, 3.103, 17.23], [5.442, 4.467, 20.478], [4.207, 4.068, 18.623], [4.339, 6.225, 20.17], [3.29, 6.129, 24.643], [10.898, 7.876, 20.47], [10.982, 2.628, 24.592], [6.812, 7.181, 18.213], [8.542, 6.123, 24.645], [3.283, 9.628, 24.647], [10.936, 7.88, 22.636], [9.686, 7.876, 24.222], [8.868, 0.944, 19.458], [7.1, 9.624, 23.122], [1.63, 2.635, 20.998], [9.687, 0.874, 24.224], [1.699, 6.188, 21.053], [8.213, 4.371, 22.833], [2.127, 7.748, 19.114], [1.269, 1.157, 18.913], [4.434, 0.876, 24.223], [5.686, 0.875, 22.638], [8.215, 0.872, 22.836], [2.839, 2.536, 19.287], [5.686, 7.874, 22.636], [4.434, 7.877, 24.22], [4.436, 4.377, 24.224], [10.609, 1.083, 20.568], [6.915, 8.886, 15.908], [6.59, 10.204, 18.382], [1.85, 6.129, 23.116], [8.233, 9.593, 19.547], [6.983, 9.87, 20.985], [7.1, 6.123, 23.121], [8.214, 7.876, 22.834], [5.686, 4.375, 22.639], [10.937, 0.876, 22.637], [6.928, 5.91, 20.997], [10.983, 6.128, 24.59], [10.882, 4.554, 20.577], [1.601, 4.248, 18.917], [4.247, 2.611, 20.787], [2.964, 7.88, 22.828], [2.965, 0.879, 22.831], [1.858, 9.308, 21.083], [7.099, 2.622, 23.123], [8.311, 2.901, 19.115], [1.847, 9.629, 23.117], [5.834, 1.119, 15.634], [5.464, 0.898, 20.408], [10.978, 9.629, 24.592], [1.851, 2.628, 23.119], [3.289, 2.628, 24.648], [10.005, 8.131, 15.236], [1.53, 2.692, 16.69], [9.242, 7.869, 19.06], [4.092, 10.335, 14.072], [5.725, 9.624, 24.59], [9.687, 4.373, 24.22], [5.731, 2.624, 24.596], [5.732, 6.128, 24.596], [8.535, 9.625, 24.655], [2.965, 4.378, 22.833], [6.864, 4.414, 18.948], [10.79, 4.272, 17.131], [10.937, 4.374, 22.634], [3.485, 8.083, 20.664], [0.438, 1.116, 16.873], [8.388, 8.549, 14.618], [1.389, 5.958, 16.792], [9.503, 4.739, 18.802], [1.363, 10.012, 16.788], [9.014, 0.101, 16.9], [8.29, 8.002, 12.827], [3.876, 7.04, 12.102], [7.156, 0.308, 16.737], [1.634, 8.041, 16.012], [9.18, 4.71, 15.969], [7.508, 6.605, 15.08], [3.085, 5.948, 18.246], [9.886, 9.642, 20.758], [6.013, 6.953, 16.587], [3.826, 8.797, 12.901], [2.617, 8.172, 14.124], [9.648, 2.921, 20.683], [8.458, 10.449, 14.18], [0.799, 3.978, 13.044], [4.217, 7.395, 16.77], [2.776, 2.173, 13.332], [9.149, 2.392, 13.135], [4.085, 2.934, 15.73], [5.754, 5.134, 16.623], [4.342, 1.666, 14.358]]}, "run_times": ["melt and quench of 2 cells with the learned potential PET-MAD, 64 runs (170 atoms): 2,291 to 6,774 s each on 4 vCPUs (AMD EPYC, Intel Xeon).", "r²SCAN relaxation, 128 runs (170 atoms): 118 to 1,296 s each on 16 vCPUs (AMD EPYC, Intel Xeon).", "HSE06 single point, 4 runs (170 atoms): 442 to 1,157 s each on 16 vCPUs (AMD EPYC)."]}